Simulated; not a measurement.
{"formula": "Ba2CdReO6", "space_group": "Fm-3m", "property": "band gap", "method": {"name": "HSE06, without phonons or spin–orbit coupling", "program": "dft", "known_error": "In our one test on a magnet of a 4d or 5d metal HSE06's gap was about 2 eV wider than the measured one, and in 44 magnetic insulators of 3d metals it missed by 0.7 eV on average."}, "notes": ["The least direct gap is taken within one spin.", "HSE06's band edges were sought on its k-mesh, at points where the ground state's bands lie at or near their edges, and where its own levels pointed to a narrower gap. So a place that symmetry doesn't fix is usually taken from those bands, and is only rough.", "HSE06 with spin–orbit coupling isn't set up here for magnets.", "Spin–orbit coupling, which is left out, may change this gap.", "An atomic sphere holds only a third to three quarters of a 4d or 5d ion's spin.", "Coordinates of k are in the reciprocal axes of the conventional cell.", "The remaining notes are on the crystal's structure and ground state.", "The ground state's two gaps alone don't show whether spin–orbit coupling has inverted the bands.", "The magnetic orders were compared without spin–orbit coupling, which is strong on Re, and can change which is lowest.", "r²SCAN can choose the wrong magnetic order, or give one to a crystal that really has none."], "caution": "Some of these results are doubtful; see the notes after them.", "structure": {"cell": {"a": 8.34}, "sites": [["Ba", "8c", 0.25, 0.25, 0.25], ["Cd", "4a", 0, 0, 0], ["Re", "4b", 0.5, 0.5, 0.5], ["O", "24e", 0.2703, 0, 0]], "relaxed_in": "r²SCAN", "starting_structure": "a calculated one from the Materials Project"}, "values": {"band_gap_eV": 1.38, "gap_type": "indirect, but nearly direct", "valence_top_at": "near k = (0.5, 0.5, 0)", "conduction_bottom_at": "near k = (0.59, 0.37, 0.37)", "least_direct_gap_eV": 1.4, "least_direct_gap_at": "near k = (0.64, 0.25, 0.25)", "band_gap_with_spin_orbit_eV": null, "sizes_of_the_largest_moments_within_atomic_spheres_μB": {"Re": 0.45}}, "ground_state": {"method": "r²SCAN", "program": "dft", "energy_above_hull_meV_per_atom": 0, "band_gap_eV": 0.18, "band_gap_with_spin_orbit_eV": 0.13, "magnetic_order": "ferromagnetic"}, "notes_on_the_results": {"notes": ["Both edges belong to the majority spin.", "HSE06 can hold up moments and open a false gap in a compound of a 4d or 5d metal that is really a metal, as many ruthenates and molybdates are.", "The remaining notes are on the crystal's structure and ground state.", "A distortion to a lower symmetry strains the crystal by up to 0.4% and shifts atoms by up to 0.02 Å, which is averaged out in the structure that is given."]}, "run_times": {"this_property": ["HSE06 single point with band energies, 3 runs (10 atoms, 4×4×4 k-mesh, spin-polarised): from 27 s (bands at 11 k-points) to 35 s (bands at 10 k-points) on 16 vCPUs, summing to 91 s."]}}